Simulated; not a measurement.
{"formula": "K3CaMn2Br9", "space_group": "P-3m1", "property": "refractive index and optical absorption", "method": {"name": "r²SCAN+U+rVV10 by independent particles, moved to HSE06's gap, without excitons, local fields, phonons or spin–orbit coupling", "program": "dft", "known_error": "We have no test on magnets, and in our tests on 54 other crystals with direct gaps over 1.2 eV, it missed the refractive index measured below the gap by 3% on average."}, "notes": ["In a magnet one shift for all transitions is crude, and those within an ion's own shell, which colour many such crystals, are missing.", "The onsets share the error of HSE06's gap. We have no test on such salts of divalent manganese, and in our tests on ten ionic halides without moments, to which it gave 4 to 6 eV, HSE06 was 1.1 to 2.6 eV narrower than the measured band gap.", "The remaining notes are on the crystal's structure and ground state.", "In our tests on five chlorides and bromides, the gap in r²SCAN with a U was up to 1.5 eV too narrow.", "r²SCAN+U+rVV10 can choose the wrong magnetic order, or give one to a crystal that really has none."], "structure": {"cell": {"a": 7.62, "c": 9.411}, "sites": [["K", "1a", 0, 0, 0], ["K", "2d", "1/3", "2/3", 0.3127], ["Ca", "1b", 0, 0, 0.5], ["Mn", "2d", "1/3", "2/3", 0.8384], ["Br", "3e", 0.5, 0, 0], ["Br", "6i", 0.1706, 0.8294, 0.6767]], "relaxed_in": "r²SCAN+U+rVV10 (U = 1.7 eV on Mn)", "starting_structure": "a calculated one from the Alexandria database"}, "values": {"refractive_index_at_long_wavelengths": 1.79, "electronic_permittivity": 3.21, "refractive_index_at_589_nm": 1.83, "birefringence_at_long_wavelengths": 0.001, "birefringence_at_589_nm": 0.0, "abbe_number": 28, "onset_of_direct_absorption_at_1_per_μm_eV": 4.97, "onset_above_band_gap_eV": 0.13, "onset_of_direct_absorption_at_10_per_μm_eV": 5.06, "direct_absorption_at_589_nm_per_μm": 0, "efficiency_of_an_ideal_solar_cell_0.5_μm_thick_by_direct_absorption_percent": 0.0}, "ground_state": {"method": "r²SCAN+U+rVV10", "program": "dft", "energy_above_hull_meV_per_atom": 69, "magnetic_order": "antiferromagnetic"}, "notes_on_the_results": {"notes": ["Every transition is moved up by 0.55 eV, which makes the least direct gap 4.91 eV, as in HSE06. The band gap in HSE06 is 4.85 eV, and without phonons nothing is absorbed between the two.", "The transition across r²SCAN+U+rVV10's least direct gap, at Γ, is weak: its Kane energy 2|p|²/m is 0.01 eV, as a mean over polarisations (0.02 across c and 0.00 along c). That is summed over the 2 transitions within about 0.03 eV of the lowest. The first transition at that point whose mean Kane energy is 1 eV or more lies 0.49 eV higher.", "Some polarisation reaches 1 per μm at 4.96 eV, and at 5.07 eV all of them do, a spread of 0.11 eV. By axis, it is first reached at 4.96 eV across c and 5.07 eV along c.", "Up to 12 eV, the mean ε₂, smoothed by 0.1 eV, has peaks of 4.0 at 5.8 eV, 4.3 at 7.7 eV, 5.5 at 8.7 eV and 3.6 at 10.0 eV."]}, "run_times": {"this_property": ["HSE06 single point with band energies (15 atoms, 18 k-points, bands at 2 k-points, spin-polarised): 28 s on 16 vCPUs (AMD EPYC).", "r²SCAN+U+rVV10 single point with independent-particle optics (15 atoms, 100 k-points, 163 bands, k·p interpolation between the k-points, spin-polarised): 2.3 min on 16 vCPUs (Intel Xeon).", "r²SCAN+U+rVV10 single point with independent-particle optics (15 atoms, 100 k-points, 1 k-point for the optics, 55 empty bands, spin-polarised): 49 s on 16 vCPUs (Intel Xeon).", "Together these used 57 vCPU-minutes."]}}